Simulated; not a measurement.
{"formula": "Ti2Ni2AlSb", "space_group": "I-42d", "property": "refractive index and optical absorption", "method": {"name": "r²SCAN by independent particles, moved to HSE06's gap, without excitons, local fields, phonons or spin–orbit coupling", "program": "dft", "known_error": "In our tests on 54 crystals with direct gaps over 1.2 eV, it missed the refractive index measured below the gap by 3% on average, while Abbe numbers were about a quarter too high, and absorption near the edge was often only half the measured."}, "notes": ["If p, d or f levels of Sb form a band edge, spin–orbit coupling mixes them, which can brighten a weak or forbidden transition, though not one that parity forbids.", "The onsets share the error of HSE06's gap. In our tests on eight compounds of Cr, Fe, Co or Ni without moments, HSE06's gap was always wider than the measured one, by 0.5 to 2.3 eV, about as much as it lay above plain r²SCAN's.", "The remaining notes are on the crystal's structure and ground state.", "In an intermetallic compound, boride, carbide or silicide of a transition metal, the gap in r²SCAN can be too wide as well as too narrow."], "values": {"refractive_index_at_long_wavelengths": 4.66, "electronic_permittivity": 21.7, "refractive_index_at_589_nm": 4.56, "refractive_index_at_589_nm_by_polarisation": {"across c": 4.81, "along c": 4.07}, "birefringence_at_long_wavelengths": 0.019, "birefringence_at_589_nm": 0.736, "abbe_number": null, "onset_of_direct_absorption_at_1_per_μm_eV": 0.96, "onset_above_band_gap_eV": 0.18, "onset_of_direct_absorption_at_10_per_μm_eV": 1.42, "direct_absorption_at_589_nm_per_μm": 67, "efficiency_of_an_ideal_solar_cell_0.5_μm_thick_by_direct_absorption_percent": 22.9}, "structure": {"cell": {"a": 5.797, "c": 11.597}, "sites": [["Ti", "8c", 0, 0, 0.2432], ["Ni", "8d", 0.2422, 0.25, 0.125], ["Al", "4a", 0, 0, 0], ["Sb", "4b", 0, 0, 0.5]], "relaxed_in": "r²SCAN", "starting_structure": "a calculated one from the Open Quantum Materials Database"}, "ground_state": {"method": "r²SCAN", "program": "dft", "energy_above_hull_meV_per_atom": 0, "magnetic_order": "none"}, "notes_on_the_results": {"notes": ["Every transition is moved up by 0.08 eV, which makes the least direct gap 0.79 eV, as in HSE06. That is also its band gap.", "The transition across r²SCAN's least direct gap, at Γ, is forbidden or nearly so: its Kane energy 2|p|²/m is under 0.01 eV. The first transition at that point whose mean Kane energy is 1 eV or more lies 1.03 eV higher.", "The polarisations' onsets lie close together: their spread, from where one reaches 1 per μm to where all do, is 0.06 eV.", "Up to 8 eV, the mean ε₂, smoothed, has peaks of 32 at 1.9 eV and 18 at 4.4 eV.", "Light of 589 nm lies above the direct gap, so the index there is the real part of a complex one, which we haven't tested and which can change fast with the wavelength. The mean index doesn't rise from 656 nm to 486, where it is 5.41 and 3.96, so it has no Abbe number.", "Sunlight (AM1.5G) offers 55.3 mA/cm² above the band gap of 0.79 eV, of which a film 500 nm thick on a mirror, with no reflection at its front, absorbs 49.5. With only the radiative loss of a perfect absorber with that gap, a film's efficiency would be 22.9%."]}, "run_times": {"this_property": ["HSE06 single point with band energies (12 atoms, 75 k-points, bands at 8 k-points): 47 s on 16 vCPUs (AMD EPYC).", "r²SCAN single point with independent-particle optics, 2 runs (12 atoms, 200 k-points): 34 s (1 k-point for the optics, 57 empty bands) and 6.2 min (81 empty bands) on 4 vCPUs (AMD EPYC).", "Together these used 39 vCPU-minutes."]}}